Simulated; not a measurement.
{"formula": "CaMn2O4", "space_group": "Cmcm", "property": "magnetic ground state among collinear orders", "method": {"name": "r²SCAN+U (U = 1.7 eV on Mn)", "program": "dft", "known_error": "On oxides and halides with a U in our tests, it told rightly whether a magnet has a net moment or is an antiferromagnet in 158 of 184, missed measured ordered moments by 0.3 μB on average, and gave an order to 10 of 11 that really have none. Its competing phases and elements may have used any of our builds. Put on one zero, their energies agreed within 0.13 meV per atom in nine of ten, but about one magnetic run in fifty ended in another state."}, "notes": ["The moments are spins alone, and a site's is that within a sphere whose radius is about 0.4 of its atom's shortest bond.", "A label such as O1 counts that element's sites, in the structure's order.", "In our tests on oxides, the gap in r²SCAN with a U missed measured ones by 0.5 eV on average, and was about as often too wide as too narrow."], "caution": "Some of these results are doubtful; see the notes after them.", "structure": {"cell": {"a": 3.11, "b": 9.983, "c": 9.628}, "sites": [["Ca", "4c", 0, 0.1007, 0.25], ["Mn", "8f", 0, 0.3618, 0.0677], ["O", "4a", 0, 0, 0], ["O", "4c", 0, 0.4319, 0.25], ["O", "8f", 0, 0.2768, 0.6067]], "relaxed_in": "r²SCAN+U (U = 1.7 eV on Mn)", "starting_structure": "a calculated one from the Materials Project"}, "values": {"magnetic_order": "antiferromagnetic", "kind_of_order_is_decided_in_this_method": true, "net_moment_μB_per_formula_unit": 0.0, "site_moments_μB": {"Mn": [3.31, -3.31], "O1": [0.08, -0.08], "O3": [0.08, -0.08]}, "list_of_orders": [{"order": "the ground state's order (spins opposed in all of the Mn–Mn pairs at 3.03 Å, none at 3.05 Å, all at 3.51 Å and none at 4.36 Å)", "energy_meV_per_magnetic_atom": -25}, {"order": "spins opposed in all of the Mn–Mn pairs at 3.03 Å, none at 3.05 Å, none at 3.51 Å and none at 4.36 Å", "energy_meV_per_magnetic_atom": -17.2}, {"order": "spins opposed in all of the Mn–Mn pairs at 3.03 Å, all at 3.05 Å, all at 3.51 Å and all at 4.36 Å", "energy_meV_per_magnetic_atom": -7.0}, {"order": "spins opposed in half of the Mn–Mn pairs at 3.03 Å, all at 3.05 Å, all at 3.51 Å and none at 4.36 Å", "energy_meV_per_magnetic_atom": -4.6}, {"order": "parallel spins", "energy_meV_per_magnetic_atom": 0}]}, "ground_state": {"method": "r²SCAN+U", "program": "dft", "energy_above_hull_meV_per_atom": 47}, "notes_on_the_results": {"notes": ["By their coarse meshes of k-points, the list's energies can be several meV off.", "The crystal lies 47 meV per atom above another structure of this formula, a measured one (COD 9012372) in space group Pbcm.", "Spins are opposed in all of the Mn–Mn pairs at 3.02 Å and in none at 3.05 Å. The pairs that O bridges at over 140° are Mn–O–Mn at 4.36 Å (180°), all parallel.", "This is the lowest state found from 13 collinear starts. The list's distances and energies, per Mn, are from rougher runs with fewer k-points, on the structure relaxed from parallel spins. With the two compared states relaxed and with the full k-points, this state lies 29 meV per Mn below parallel spins. The list leaves out further states, from −1.8 up. In the list, the state at 0 is a metal.", "The electrons with a U may settle in several states, and this is the lowest that a search found in this cell."]}}